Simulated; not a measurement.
{"formula": "SiC", "space_group": "P3m1", "property": "point defect", "of": {"defect": "N on C's site", "site": ["C", "1a", 0, 0, 0.5509]}, "method": {"name": "r²SCAN supercell at one k-point, searched from several starting structures in PBEsol, corrected for its size, and set against HSE06's band edges", "program": "VASP 6.6.1, with our DFT code for the band edges and the permittivity, and pydefect 0.10.1 for the correction", "known_error": "Twenty donors' levels were 0.15 eV from measured ones on average, but the seven deeper than 0.1 eV were 0.4 off and the worst 1.4; formation energies were 0.5 eV off for Schottky and Frenkel pairs, nearly all in halides, and a like calculation of neutral oxygen vacancies was 0.8 eV off."}, "notes": ["The remaining notes are on the crystal's structure and ground state.", "The gap in r²SCAN is typically 20 to 30% too narrow, by our tests."], "caution": "Some of these results are doubtful; see the notes after them.", "structure": {"cell": {"a": 3.078, "c": 12.593}, "sites": [["Si", "1a", 0, 0, 0], ["Si", "1a", 0, 0, 0.4005], ["Si", "1b", "1/3", "2/3", 0.2001], ["Si", "1b", "1/3", "2/3", 0.6005], ["Si", "1c", "2/3", "1/3", 0.8003], ["C", "1a", 0, 0, 0.15], ["C", "1a", 0, 0, 0.5509], ["C", "1b", "1/3", "2/3", 0.3505], ["C", "1b", "1/3", "2/3", 0.7505], ["C", "1c", "2/3", "1/3", 0.9503]], "relaxed_in": "r²SCAN", "starting_structure": "a calculated one from the Materials Project"}, "values": {"host_band_gap_eV": 2.63, "stable_charges": [1, 0], "transition_levels": [{"charges": "+1/0", "above_valence_band_eV": 2.58, "below_conduction_band_eV": 0.05, "kind": "shallow donor"}], "formation_energy_with_fermi_level_at_valence_band_top_eV": {"+1": -1.32, "0": 1.27}, "formation_energy_with_fermi_level_in_mid_gap_eV": 0.0, "growth_for_these_energies": {"favours_the_defect": "most", "chemical_potentials_from_elements_at_0_K_eV": {"N": -2.25, "C": -0.6}, "in_equilibrium_with": ["elemental Si", "solid Si₃N₄ from the Materials Project"]}}, "measured": ["Measured on SiC (6H, P63mc): defect level below the conduction band 81 meV (for N, donor, h site).", "Measured on SiC (4H, P63mc): defect level below the conduction band 0.07 eV (for N, donor, approximate activation energy).", "Measured on SiC (4H, P63mc): defect level below the conduction band 47 meV, or 0.047 eV (single crystal, for N, donor, hexagonal site, Nd = 1.2e17 cm-3, photoconductivity).", "Measured on SiC (6H, P63mc): defect level below the conduction band 125 meV (for N, donor, cubic-like site, Hall effect).", "Measured on SiC (4H, P63mc): defect level below the conduction band 124 meV (for N, donor, cubic site, photoluminescence).", "Measured on SiC (phase not stated): defect level below the conduction band 0.08 eV (for N, donor, approximate)."], "ground_state": {"method": "r²SCAN", "program": "our DFT code", "energy_above_hull_meV_per_atom": 0, "magnetic_order": "none"}, "notes_on_the_results": {"notes": ["Charges from +1 to −1 were calculated, in a supercell of 120 atoms whose images lie 10.7 Å apart. There, at one mean-value k-point, away from Γ, VASP relaxed twelve defect structures with PBEsol, and then, with r²SCAN, the best at each charge that the defect held. A relaxation stops, often at its first step in the second functional, once it is predicted to gain under 4 meV more in the first or 8 meV in the second, and that gain is counted. One that runs out of steps may have up to 50 meV left. The size correction (after Kumagai and Oba) uses a static permittivity of 9.8 to 10.2 by axis. Of three sites it is on the one that is lowest at a charge of +1, by 0.06 and 0.08 eV in PBEsol. Its other charges were started only there, and on another site its levels may differ. Of the five sites that C has, only three were calculated.", "Aligned by the mean electrostatic potential, HSE06's valence-band top lies 0.49 eV below r²SCAN's, and its conduction-band bottom 0.02 eV above r²SCAN's, whose gap is 2.12 eV with the supercell's settings. Unless it is said below, a deep level stays put while those edges move, so its depth changes by that edge's shift.", "The level (+1/0) is shallow: no deeper state of its electron was found by a search that began in PBEsol, and a hydrogen-like model with a calculated band mass of 0.36 free-electron masses binds it by roughly 0.05 eV.", "At a charge of +1, it has 4 Si at 1.91 Å, where C had 4 Si at 1.89 Å.", "At a charge of −1 the extra electrons spread widely from each of the search's usual starting structures that settled in PBEsol, whose conduction band lies too low. So four distorted starting structures were relaxed again at a k-point where that band lies 0.56 eV higher. None gave a settled structure with those electrons localised in the gap. A DX centre isn't ruled out.", "N₂ is taken as no richer than at 1000 K and 1 bar, and all else is at 0 K. With the Fermi level less than 1.32 eV above the valence-band top its energy is below zero, so it would form until it had pushed the Fermi level back.", "Only the nearest neighbours are listed, so longer bonds may be left out. HSE06 often makes so wide a gap too narrow, by a few tenths of an eV or, in the widest, by over 2 eV, so levels may lie further from one edge or both than is given, and one just inside the true gap may be missed. The edges' error also passes into the formation energies of charged states, and of those with a shallow or localised carrier.", "Another form of this crystal is 1 meV per atom lower, so this one may be unstable to a distortion that this supercell can't hold.", "The remaining notes are on the crystal's structure and ground state.", "Another structure of this formula is level with the crystal within the error of its estimate. The estimate rests on a stored DFT result in VASP's r²SCAN, shifted by a fit to the scale of our DFT code's r²SCAN. Only the shift depends on a structure that a learned potential relaxed."]}, "run_times": {"this_property": ["Our DFT code, r²SCAN single point (10 atoms, 144 k-points): 7 s on 4 vCPUs (AMD EPYC).", "Our DFT code, HSE06 single point with band energies (10 atoms, 144 k-points, bands at 1 k-point): 27 s on 16 vCPUs (AMD EPYC).", "Our DFT code, r²SCAN single point with band energies (10 atoms, 225 k-points, bands at 4 k-points): 5 s on 4 vCPUs (AMD EPYC).", "Our DFT code, r²SCAN DFPT Γ-point phonons, permittivity and Born charges with their ground state (10 atoms, 144 k-points, further k-points of its own for the field's response): 15 s on 16 vCPUs (AMD EPYC).", "pydefect, finite-size charge corrections, 11 runs: 2 to 3 s each on 4 vCPUs (AMD EPYC), summing to 27 s.", "Its runs, timed or not, include those on the perfect crystal, and any on an element, but not those behind its hull of competing phases."]}}